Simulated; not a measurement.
{"formula": "SrSnO3", "space_group": "Imma", "property": "point defect", "of": {"defect": "Sb on Sn's site"}, "method": {"name": "HSE06 supercell at one k-point, with the atoms relaxed from where r²SCAN left them after a search in PBEsol, and corrected for its size, with r²SCAN's changes of energy in a larger supercell of 130 atoms", "program": "VASP 6.6.1, with our DFT code for the band gap and the permittivities, and pydefect 0.10.1 for the correction", "known_error": "Twenty donors' levels were 0.13 eV from measured ones on average, but the eight deeper than 0.1 eV were 0.3 off and the worst 1.2; those tests had no larger supercell and no relaxation in the hybrid."}, "notes": ["Charges from +1 to −1 were calculated, in a supercell of 60 atoms whose images lie 9.9 Å apart. There, at one mean-value k-point, away from Γ, VASP relaxed ten defect structures with PBEsol, and then, with r²SCAN, the best at each charge that the defect held. A relaxation stops, often at its first step in the second functional, once it is predicted to gain under 4 meV more in the first or 8 meV in the second, and that gain is counted. One that runs out of steps may have up to 50 meV left. The size correction (after Kumagai and Oba) uses a static permittivity of 13 to 22 by axis.", "Only the nearest neighbours are listed, so longer bonds may be left out.", "The remaining notes are on the crystal's structure and ground state.", "The gap in r²SCAN is typically 20 to 30% too narrow, by our tests."], "caution": "Some of these results are doubtful; see the notes after them.", "values": {"host_band_gap_eV": 3.47, "stable_charges": [1, 0], "further_charges_may_be_stable": true, "transition_levels": [{"charges": "+1/0", "above_valence_band_eV": 3.45, "below_conduction_band_eV": 0.02, "kind": "shallow donor"}]}, "structure": {"cell": {"a": 5.717, "b": 8.051, "c": 5.763}, "sites": [["Sr", "4e", 0, 0.25, 0.4927], ["Sn", "4a", 0, 0, 0], ["O", "4e", 0, 0.25, 0.9268], ["O", "8g", 0.25, 0.0402, 0.25]], "relaxed_in": "r²SCAN", "starting_structure": "a calculated one from the Materials Project"}, "ground_state": {"method": "r²SCAN", "program": "our DFT code", "energy_above_hull_meV_per_atom": 0, "magnetic_order": "none"}, "notes_on_the_results": {"notes": ["The perfect crystal gains by a distortion that a defect or a carrier set off in another calculation, so it is probably unstable at 0 K, and these numbers are for the undistorted form.", "VASP then relaxed the perfect cell and three of the defect's structures in HSE06, on the same lattice. The perfect cell's atoms hardly moved. The valence-band top is the perfect cell's highest level, moved by r²SCAN's step from its k-point to the true top, and the gap of 3.5 eV is HSE06's by our DFT code. These values leave out spin–orbit coupling, which hardly changes the ground state's gap.", "With r²SCAN, VASP also relaxed the states that are stable or nearly so in a larger supercell, of 130 atoms whose images lie 12.7 Å apart, and corrected them likewise. That changed their energies by −0.01 eV at +1. HSE06 wasn't run in that cell, and its energies at those charges are given the same changes.", "As the Fermi level rises through the gap, the defect's charge goes from +1 to 0. (+1/0) is shallow: no deeper state of its electron was found, and a hydrogen-like model with a calculated band mass of 0.34 free-electron masses binds it by roughly 0.017 eV. No negative state was found to be stable in the gap (though the crossing (+1/−1) lies only 0.40 eV inside the conduction band).", "Counting from the valence-band top, the study from r²SCAN's energies, in the same gap, has (+1/0) shallow, about 0.017 eV from the conduction-band bottom by a hydrogen-like model.", "At a charge of +1, it has 6 O at 1.98 Å, where Sn had 6 O at 2.06 Å.", "The defect's own relaxation in HSE06 gained 0.01 eV at +1, 0.01 eV at 0 and 0.03 eV at −1.", "At a charge of −1 the extra electrons spread widely from each of the search's usual starting structures that settled in PBEsol, whose conduction band lies too low. So two distorted starting structures were relaxed again at a k-point where that band lies 1.22 eV higher. The lowest structure that kept those electrons localised wasn't the best at that charge back at the usual k-point. A DX centre isn't ruled out.", "A shallow level's depth isn't the hybrid's own, since the model takes its mass and permittivity from the study in r²SCAN. HSE06 often makes so wide a gap too narrow, by a few tenths of an eV or, in the widest, by over 2 eV, so levels may lie further from one edge or both than is given, and one just inside the true gap may be missed.", "Another form of this crystal is 4 meV per atom lower, so this one may be unstable to a distortion that this supercell can't hold."]}, "run_times": {"this_property": ["Our DFT code, r²SCAN single point (10 atoms, 4×4×4 k-mesh): 7 s on 4 vCPUs (AMD EPYC).", "Our DFT code, HSE06 single point with band energies (10 atoms, 4×4×4 k-mesh, bands at 1 k-point): 32 s on 16 vCPUs (AMD EPYC).", "Our DFT code, r²SCAN single point with band energies (10 atoms, 5×5×5 k-mesh, bands at 4 k-points): 8 s on 4 vCPUs (AMD EPYC).", "Our DFT code, r²SCAN DFPT Γ-point phonons, permittivity and Born charges with their ground state (10 atoms, 5×5×5 k-mesh, further k-points of its own for the field's response): 25 s on 16 vCPUs (AMD EPYC).", "pydefect, finite-size charge corrections, 14 runs: 2 to 3 s each on 4 vCPUs (AMD EPYC), summing to 33 s.", "Its runs, timed or not, include those on the perfect crystal, and the semilocal search for the defect's structures."]}}